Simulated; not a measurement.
{"reaction": "MoH(NMe2)3 → Mo(NMe2)2 + HNMe2", "what": "Reductive elimination of H–NMe2 from tris(dimethylamido)hydridomolybdenum, in the gas", "ligands": {"NMe2": "dimethylamido"}, "about": "Each species is calculated as one uncharged molecule in vacuum, in its lowest form found, whatever its form in a real solid, liquid or vapour. Molecules are chosen to fill series, and some have never been made.", "series": ["Reductive elimination of H–NMe2 from MH(NMe2)3, in the gas", "Reductive elimination of H–X from MoHX3, in the gas"], "method": {"program": "The DFT code, in Gaussian basis sets, with all electrons and scalar relativity (X2C).", "structures": "Shapes, conformers and spins were searched with the learned potential OrbMol-v2. The lowest few of each spin were then relaxed in PBE0-D3(BJ), which also gave the harmonic vibrations. That used x2c-TZVPPall on C and H, and the energies' basis on other atoms.", "energies": "Single points on those structures, each with a search for lower electronic states, in x2c-TZVPPall (quadruple zeta from K on) with added diffuse functions, and with no counterpoise correction. Open shells are unrestricted, and so is a singlet where that lowers it. Each species has the spin that is lowest in ωB97M-V, which is the main method. ωB97M(2) is a double hybrid. Its second-order term can fail badly for a partly filled d shell, above all in the first row.", "CCSD(T)": "On restricted Hartree–Fock orbitals, in x2c-TZVPPall, plus MP2's change on going to x2c-QZVPPall with added diffuse functions. Hf to Hg instead have cc-pwCVTZ-PP and cc-pwCVQZ-PP, with core potentials. The valence is correlated, with any shells just under it, and the rest is frozen. It isn't extrapolated to a complete basis.", "thermal_terms": "An ideal gas at 1 bar, of rigid rotors with PBE0-D3(BJ)'s unscaled harmonic vibrations. The entropy of modes under about 100 cm⁻¹ is damped by Grimme's formula. Only one conformer counts, so entropies and free energies of floppy molecules are rough. All the methods share these terms, and the spin–orbit shift.", "charges_and_bond_orders": "Intrinsic charges and spin populations come from the DFT code's own form of intrinsic atomic orbitals, and bond orders are Wiberg–Mayer indices in similar orbitals.", "spin_orbit_coupling": "Its shift is that of self-consistent two-component PBE0, in a triple-zeta basis with spin–orbit core potentials on heavy atoms. A light degenerate radical has its first-order lowering instead, and a free F, Cl or Br atom has its hydride's shift plus that lowering (an atom's from the DFT code's built-in PBE atom)."}, "check_against_measurements": "This reaction counts as unchecked, as the check had too few cases like it. On 16 measured enthalpies of reductive elimination (of H2, CH4, SiH4 or a halogen, mostly from groups 13 and 14), ωB97M-V is off by a mean of 11 kJ/mol (3.7%), and passes the marks that were set beforehand.", "check_of_the_search": "Of 139 random reactions that were searched again, with 2.5 times the effort and other random starts, 0 of 263 species and 2 of 32 saddles came out over 4 kJ/mol lower. The largest fall in a barrier was 41 kJ/mol (13%). The reaction enthalpies moved by a mean of 0.1 kJ/mol (0.04%). That leaves out 1 whose repeat hadn't ended.", "doubts": ["Some of these results are doubtful; see the notes after them."], "products_less_reactants": {"enthalpy_at_298_K_kJ_per_mol": {"ωB97M-V": 178.0, "PBE0-D3(BJ)": 170.3, "r²SCAN-D4": 182.0, "ωB97M(2)": 175.2, "CCSD(T)": 174.8}, "agreement": "The 5 values agree on its sign. They span 12 kJ/mol, or 7% of ωB97M-V's.", "its_parts_kJ_per_mol": {"ωB97M-V electronic energy": 166.4, "spin–orbit shift": -0.1, "PBE0-D3(BJ) zero-point energy": 14.1, "heating to 298 K": -2.3}, "PBE0-D3(BJ)_entropy_at_298_K_J_per_mol_K": 161, "ωB97M-V_Gibbs_energy_at_1_bar_kJ_per_mol": {"298 K": 130, "500 K": 95, "700 K": 62}, "D3(BJ)_dispersion's_part_of_PBE0's_value_kJ_per_mol": 20.8}, "barrier": {"path": "One step, in the reactant's spin, in which a hydrogen moves from the centre to the ligand, which leaves. No other mechanism was searched, and one may be faster. No saddle in the product's spin was searched, nor the crossing to it, so the real rate may be higher or lower by powers of ten.", "search": "It's the lowest found in 32 tries with the learned potential OrbMol-v2, refined in PBE0-D3(BJ). Only the potential's own saddle, which lies close by, was followed downhill to both sides.", "check_against_measurements": "This reaction counts as unchecked, as the check had too few cases like it. A check on 9 measured activation energies (of β-hydride elimination from alkyls of B, Al and Ga, and of the decay of SiH4, Si2H6 and GeH4) missed its marks, as only 5 gave a saddle in PBE0. With ωB97M-V added for such saddles, 9 of the same cases give one, and ωB97M-V is off by a mean of 10 kJ/mol (6.3%), and most on Si2H6, whose saddle lies under its products. Its changes between like molecules are 83% off, and too few are clear for a verdict.", "notes": ["The saddle is a triplet, and leads to products of that spin or to their complex. Reaching the quintet product needs a change of spin, and a saddle in that spin may lie lower.", "In enthalpy the saddle lies below the separate products, so parting those takes more than this barrier."], "from_the_separate_reactants_to_the_saddle_without_tunnelling": {"enthalpy_at_298_K_kJ_per_mol": {"ωB97M-V": 170.7, "PBE0-D3(BJ)": 165.2, "r²SCAN-D4": 167.8, "ωB97M(2)": 165.5, "CCSD(T)": 161.4}, "agreement": "The 5 values agree on its sign. They span 9 kJ/mol, or 5% of ωB97M-V's.", "its_parts_kJ_per_mol": {"ωB97M-V electronic energy": 170.8, "spin–orbit shift": -0.1, "PBE0-D3(BJ) zero-point energy": 2.2, "heating to 298 K": -2.3}, "PBE0-D3(BJ)_entropy_at_298_K_J_per_mol_K": -5, "ωB97M-V_Gibbs_energy_at_1_bar_kJ_per_mol": {"298 K": 172, "500 K": 174, "700 K": 176}, "D3(BJ)_dispersion's_part_of_PBE0's_value_kJ_per_mol": 1.7}, "saddle_in_PBE0-D3(BJ)": {"imaginary_wavenumber_cm⁻¹": 1106, "breaking": [{"bond": "Mo–H", "length_Å": 1.818, "order": 0.47}, {"bond": "Mo–N", "length_Å": 2.076, "order": 0.66}], "forming": [{"bond": "N–H", "length_Å": 1.291, "order": 0.46}], "moving_hydrogen's_intrinsic_charge_e": 0.1, "centre's_intrinsic_charge_e": 0.7, "atoms_Å": "Mo 0.000 0.000 0.000; H -1.268 0.014 1.304; C 2.358 1.600 -1.012; N 1.801 0.721 -0.015; C 2.795 0.274 0.934; H 2.798 2.496 -0.551; H 3.152 1.107 -1.591; H 1.583 1.924 -1.708; H 2.345 -0.390 1.675; H 3.611 -0.271 0.439; H 3.243 1.122 1.470; C -0.312 -2.005 -2.166; N -0.287 -1.777 -0.741; C -0.328 -3.010 0.005; H -0.277 -1.057 -2.708; H 0.543 -2.611 -2.497; H -1.227 -2.535 -2.468; H 0.525 -3.659 -0.239; H -0.309 -2.805 1.075; H -1.244 -3.577 -0.219; C -1.779 1.991 1.749; N -1.667 1.053 0.650; C -2.899 0.918 -0.103; H -2.644 1.766 2.389; H -0.875 1.952 2.356; H -1.891 3.008 1.364; H -2.772 0.196 -0.911; H -3.187 1.877 -0.543; H -3.722 0.577 0.539"}}, "rates": {"method": "Transition-state theory for this one path, with no tunnelling or recrossing. It's capped where the step or its reverse would outrun the collisions of hard spheres 5 Å across. No saddle in the product's spin was searched, nor the crossing to it, so the real rate may be higher or lower by powers of ten. It's the forward rate alone, in the high-pressure limit, so a small molecule at a reactor's pressure can be far slower, and a surface far faster. The rates aren't checked against measurements, and an error of 10 kJ/mol changes one 8-fold at 300 °C. The methods share their entropies, whose error can be tenfold too, and isn't in the spread.", "200 °C": {"log10_of_the_rate_per_s": {"ωB97M-V": -6.1, "PBE0-D3(BJ)": -5.5, "r²SCAN-D4": -5.8, "ωB97M(2)": -5.6, "CCSD(T)": -5.1}, "spread_across_methods_in_powers_of_ten": 1.0, "in_ωB97M-V": {"set_by": "the saddle", "ΔH_kJ_per_mol": 169, "log10_of_the_prefactor_of_exp(−ΔH/RT)_per_s": 12.5}}, "300 °C": {"log10_of_the_rate_per_s": {"ωB97M-V": -2.8, "PBE0-D3(BJ)": -2.3, "r²SCAN-D4": -2.5, "ωB97M(2)": -2.3, "CCSD(T)": -2.0}, "spread_across_methods_in_powers_of_ten": 0.9, "in_ωB97M-V": {"set_by": "the saddle", "ΔH_kJ_per_mol": 168, "log10_of_the_prefactor_of_exp(−ΔH/RT)_per_s": 12.5}}, "400 °C": {"log10_of_the_rate_per_s": {"ωB97M-V": -0.5, "PBE0-D3(BJ)": 0.0, "r²SCAN-D4": -0.2, "ωB97M(2)": -0.1, "CCSD(T)": 0.3}, "spread_across_methods_in_powers_of_ten": 0.7, "in_ωB97M-V": {"set_by": "the saddle", "ΔH_kJ_per_mol": 167, "log10_of_the_prefactor_of_exp(−ΔH/RT)_per_s": 12.5}}}, "species": [{"species": "MoH(NMe2)3", "name": "tris(dimethylamido)hydridomolybdenum", "formula": "C6H19MoN3", "spin": "triplet", "⟨S²⟩_in_ωB97M-V": 2.012, "spins_tried": ["singlet", "triplet"], "electronic_energies_of_other_low_spins_over_this_one_kJ_per_mol": {"singlet": {"ωB97M-V": 0.7, "PBE0-D3(BJ)": 10.6, "r²SCAN-D4": 13.9, "ωB97M(2)": -12.6}}, "starts_relaxed": {"by the learned potential": 74, "by DFT, until clearly higher": 4}, "in_PBE0-D3(BJ)": {"bonds_to_the_centre": [{"ligand": "H", "count": 1, "distances_Å": {"Mo–H": 1.689}, "bond_order": 0.9, "relaxed_force_constant_N_per_m": 209, "ligand's_intrinsic_charge_e": -0.19}, {"ligand": "NMe2", "count": 3, "distances_Å": {"Mo–N": 1.95}, "bond_order": 0.89, "relaxed_force_constant_N_per_m": 327, "ligand's_intrinsic_charge_e": -0.32}], "angles_degrees": {"H–Mo–N": [99], "N–Mo–N": [118]}, "centre's_charge_e": {"intrinsic": 1.15, "Bader": 1.83}, "centre's_intrinsic_spin_population": 2.06, "dipole_moment_D": 1.93, "highest_filled_level_eV": -5.58, "orbital_gap_eV": 4.51, "zero_point_energy_kJ_per_mol": 655.0, "entropy_at_298_K_J_per_mol_K": 542, "strongest_harmonic_infrared_bands_[cm⁻¹,km/mol]": [[565, 193], [978, 432], [1892, 178], [2970, 705], [3010, 246]], "atoms_Å": "Mo 0.000 0.000 0.000; H -0.149 -0.811 1.474; C 2.768 0.444 1.245; N 1.773 0.770 0.257; C 2.200 1.803 -0.652; H 3.698 0.091 0.776; H 3.024 1.320 1.859; H 2.402 -0.339 1.908; H 1.411 2.038 -1.376; H 2.439 2.737 -0.124; H 3.090 1.505 -1.224; C 0.206 -1.345 -2.583; N -0.158 -1.528 -1.201; C -0.616 -2.862 -0.914; H 0.568 -0.326 -2.761; H 1.013 -2.028 -2.885; H -0.644 -1.513 -3.260; H 0.159 -3.609 -1.138; H -0.878 -2.954 0.140; H -1.502 -3.121 -1.512; C -1.978 1.885 -1.025; N -1.535 1.192 0.157; C -2.320 1.510 1.322; H -1.904 2.976 -0.915; H -1.371 1.604 -1.895; H -3.021 1.644 -1.273; H -1.949 0.964 2.189; H -3.377 1.244 1.177; H -2.280 2.584 1.550"}}, {"species": "Mo(NMe2)2", "name": "bis(dimethylamido)molybdenum", "formula": "C4H12MoN2", "spin": "quintet", "⟨S²⟩_in_ωB97M-V": 6.026, "spins_tried": ["singlet", "triplet", "quintet"], "electronic_energies_of_other_low_spins_over_this_one_kJ_per_mol": {"triplet": {"ωB97M-V": 29.5, "PBE0-D3(BJ)": 58.6, "r²SCAN-D4": 62.9, "ωB97M(2)": 30.3}, "broken-symmetry singlet (a mixture of spins, with ⟨S²⟩ = 0.90 in ωB97M-V)": {"ωB97M-V": 61.1, "PBE0-D3(BJ)": 79.5, "r²SCAN-D4": 65.2, "ωB97M(2)": 59.7}}, "starts_relaxed": {"by the learned potential": 74, "by DFT, until clearly higher": 4}, "in_PBE0-D3(BJ)": {"bonds_to_the_centre": [{"ligand": "NMe2", "count": 2, "distances_Å": {"Mo–N": 1.974}, "bond_order": 0.89, "relaxed_force_constant_N_per_m": 291, "ligand's_intrinsic_charge_e": -0.35}], "angles_degrees": {"N–Mo–N": [146]}, "centre's_charge_e": {"intrinsic": 0.7, "Bader": 1.04}, "centre's_intrinsic_spin_population": 4.08, "dipole_moment_D": 0.75, "highest_filled_level_eV": -4.95, "orbital_gap_eV": 3.62, "zero_point_energy_kJ_per_mol": 426.1, "entropy_at_298_K_J_per_mol_K": 432, "strongest_harmonic_infrared_bands_[cm⁻¹,km/mol]": [[551, 110], [978, 231], [2970, 524], [3012, 196], [3094, 88]], "atoms_Å": "Mo 0.000 0.000 0.000; C -2.769 1.197 -0.161; N -1.779 0.543 0.661; C -2.359 0.049 1.886; H -3.188 2.076 0.349; H -3.609 0.528 -0.403; H -2.329 1.539 -1.100; H -1.610 -0.473 2.487; H -3.188 -0.649 1.696; H -2.758 0.872 2.495; C 1.114 -1.435 -2.413; N 1.039 -1.367 -0.974; C 1.524 -2.582 -0.365; H 0.717 -0.523 -2.865; H 0.547 -2.288 -2.815; H 2.154 -1.547 -2.749; H 2.583 -2.748 -0.605; H 1.435 -2.534 0.723; H 0.969 -3.466 -0.712"}}, {"species": "HNMe2", "name": "dimethylamine", "formula": "C2H7N", "smiles": "CNC", "spin": "singlet"}], "notes_on_the_results": {"doubts": ["The methods disagree on the spin of MoH(NMe2)3: the singlet is lower in ωB97M(2). Every value is for the triplet."]}, "run_times": ["search over shapes, conformers and spins, with the learned potential OrbMol-v2, 3 runs (10 to 29 atoms): 16 to 415 s each on 4 vCPUs (AMD EPYC).", "PBE0-D3(BJ) relaxations and vibrations, in the DFT code (29 atoms): 1,041 s on 16 vCPUs (AMD EPYC).", "single points in four functionals, with PBE0's charges and bond orders, in the DFT code, 3 runs (29 atoms): 94 to 852 s each on 16 vCPUs (AMD EPYC).", "PBE0-D3(BJ) relaxations and vibrations, in the DFT code (19 atoms): 1,028 s on 8 vCPUs (AMD EPYC).", "single points in four functionals, with PBE0's charges and bond orders, in the DFT code, 3 runs (19 atoms): 143 to 411 s each on 8 vCPUs (AMD EPYC).", "PBE0-D3(BJ) relaxations and vibrations, in the DFT code (10 atoms): 17 s on 4 vCPUs (AMD EPYC).", "single points in four functionals, with PBE0's charges and bond orders, in the DFT code (10 atoms): 28 s on 4 vCPUs (AMD EPYC).", "PBE0 single points without and with spin–orbit coupling, in the DFT code, 3 runs (19 to 29 atoms): 65 to 296 s each on 8 vCPUs (AMD EPYC, Intel Xeon).", "CCSD(T) in a triple-zeta basis, and MP2 in a quadruple-zeta one, in the DFT code, 2 runs (29 atoms): 138 to 221 s each on one H200.", "CCSD(T) in a triple-zeta basis, and MP2 in a quadruple-zeta one, in the DFT code, in which at least one calculation stopped for want of memory (19 atoms): 240 s on 16 vCPUs (AMD EPYC).", "CCSD(T) in a triple-zeta basis, and MP2 in a quadruple-zeta one, in the DFT code (19 atoms): 1,137 s on 32 vCPUs (AMD EPYC).", "PBE0 single points without and with spin–orbit coupling, in the DFT code (10 atoms): 4 s on 4 vCPUs (AMD EPYC).", "CCSD(T) in a triple-zeta basis, and MP2 in a quadruple-zeta one, in the DFT code (10 atoms): 11 s on 8 vCPUs (AMD EPYC).", "search for the saddle point, with the learned potential OrbMol-v2 (29 atoms): 585 s on 4 vCPUs (AMD EPYC).", "PBE0-D3(BJ) saddle search and vibrations, in the DFT code (29 atoms): 398 s on 16 vCPUs (AMD EPYC)."]}